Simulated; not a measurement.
{"title": "Diffusion of C through TaB₂, as an interstitial", "series": ["C in conducting borides, oxides and phosphides, between the sites", "Light impurities in TaB₂, between the sites"], "method": "Plane-wave PAW DFT in VASP 6.6.1, in a neutral periodic cell of the ideal crystal, of fixed size, with no spin–orbit coupling. The supercells have no spin, though PBEsol tested the guest's main structures for a moment. The learned potentials PET-OMat-S 1.0 and PET-MAD-S 1.6 proposed structures and shaped the optimiser's steps, and give none of the values. r²SCAN relaxed them with quicker settings: a coarse 2×2×2 k-mesh, a smearing of 0.2 eV, a cutoff of 400 eV, and softer PAW datasets, some with fewer semicore shells. Those also gave the guest's force constants, by central differences with the host held still. Its final energies are single points at 500 eV, with the recommended or harder datasets, on a 5×5×5 mesh in the coarse mesh's density (Harris's energy), extrapolated from a smearing of 0.1 eV to none. For those each structure was given any symmetry that it had within 0.1 Å, and stretched to those datasets' lattice, which was relaxed at 800 eV. r²SCAN+rVV10, PBEsol and RPBE gave single points at those structures on the coarse mesh, stretched to each one's own lattice (for r²SCAN+rVV10 only to first order, by the pressure), and take r²SCAN's correction for the mesh and its force constants. Each relaxed its own gases and elements.", "search": "Between them the potentials found 20 forms and tried 153 paths. r²SCAN's runs on those that could matter numbered 15 for single points, 2 for relaxations and 3 for searches for saddles. Each new saddle that converged was followed down to its ends. Twenty random cases were searched again, harder and from another seed but with the same potentials. They gave no path that was over 0.02 eV (1%) lower. The guest may push out a host atom that stays near, but the crystal has no other defect. In a real film, grain boundaries are often much faster than the lattice.", "definitions": "A migration barrier is the highest saddle of the lowest path found on which the guest can travel without end in those directions, over its lowest form. Directions are on the conventional cell's three axes. The diffusivity is a lone interstitial's, from harmonic transition-state theory for each hop found, summed over the crystal's network of them. It counts only the guest's own vibrations, and leaves out the host's, tunnelling, recrossing, expansion, melting and changes of phase. The theory fails where a barrier is under a few kT, and an error of 0.1 eV is 0.75 decades at 400 °C. The activation energy and D₀ are those of the tangent to ln D against 1/kT. The permeability is the interstitials' steady flux times a film's thickness, with 1 bar of each named gas on one side and no guest on the other. It assumes a dilute solution, surfaces in equilibrium with the gases, and that no compound of the guest forms, so under a reactive gas it's only a coefficient, to be scaled down to the guest's real activity. A relaxation volume is the defect's swelling of the crystal at a fixed shape: the rise in the cell's pressure times its volume, over the bulk modulus for an even scaling of the perfect crystal. A free crystal's can differ much where the crystal is anisotropic or its atoms shift under pressure, and a small one even in sign. The strain energy is roughly what the even swelling would release, and hasn't been taken off.", "known_errors": "The main method was set against measurements of B, C, N or O in compounds: 1 of its activation energies was off by 8% (0.17 eV too high). That had too few cases for a verdict. Any other quantity here is unchecked. In tests, a still finer mesh moved barriers by up to 0.04 eV (3%) in eight cases, harder datasets at 600 eV by up to 0.01 eV (1%) in six, and a self-consistent density by as much in five. The fine mesh's own correction can be 0.2 eV (about 10%), so the path that the coarse one chose may not be quite the lowest. The cell's size wasn't tested. Relaxation volumes come from the coarse mesh, and were up to 12% off for five interstitials, and probably about 20% for copper's vacancy, though one doubtful test gave 50%. A hop that seemed to lie well under the highest had only one single point, which can miss its top.", "doubts": ["Some of these results are doubtful; see the notes after them."], "host": {"name": "TaB₂", "structure": "AlB₂ type", "space_group": "P6/mmm (191)", "r²SCAN lattice constants, Å": [3.094, 3.093, 3.309], "r²SCAN bulk modulus, under a uniform stretch with no relaxation, GPa": 317, "supercell": "192 sites, about 12 Å or more from their images", "formation energy, eV per atom": {"r²SCAN": -0.67, "r²SCAN+rVV10": -0.68, "PBEsol": -0.71, "RPBE": -0.63}, "r²SCAN mean Bader charges, e": {"Ta": 1.48, "B": -0.74}}, "traps": "In r²SCAN, the B vacancy binds this guest by 2.21 eV. In r²SCAN, the Ta vacancy binds this guest by 0.96 eV. That vacancy isn't a plain one: with the guest a host atom leaves its site. With vacancies in equilibrium, r²SCAN has at most about 10^-22 of the guests as interstitials at 400 °C. So a measured diffusivity would be that much lower, unless the guest moves faster with vacancies, which wasn't calculated. Such traps lower the effective diffusivity, but not the steady permeation by interstitials.", "values": {"migration barrier within the (0 0 1) plane, eV": {"static": {"r²SCAN": 0.63, "r²SCAN+rVV10": 0.64, "PBEsol": 0.77, "RPBE": 0.62}, "with zero-point energies": {"r²SCAN": 0.59, "r²SCAN+rVV10": 0.59, "PBEsol": 0.72, "RPBE": 0.58}}, "migration barrier in all three dimensions, eV": {"static": {"r²SCAN": 0.88, "r²SCAN+rVV10": 0.85, "PBEsol": 0.77, "RPBE": 0.83}, "with zero-point energies": {"r²SCAN": 0.84, "r²SCAN+rVV10": 0.81, "PBEsol": 0.72, "RPBE": 0.78}}, "agreement": "r²SCAN, r²SCAN+rVV10, PBEsol and RPBE put the lowest static barrier from 0.62 to 0.77 eV, a spread of 24% of r²SCAN's value.", "diffusivity in the fastest direction": {"direction, in r²SCAN at 400 °C": "within the (0 0 1) plane", "log₁₀ D, with D in m²/s": {"100 °C": {"r²SCAN": -14.9, "r²SCAN+rVV10": -15.0, "PBEsol": -15.9, "RPBE": -14.8}, "400 °C": {"r²SCAN": -11.3, "r²SCAN+rVV10": -11.4, "PBEsol": -11.5, "RPBE": -11.2}, "800 °C": {"r²SCAN": -9.7, "r²SCAN+rVV10": -9.7, "PBEsol": -9.5, "RPBE": -9.6}}, "activation energy at 400 °C, eV": {"r²SCAN": 0.59, "r²SCAN+rVV10": 0.6, "PBEsol": 0.73, "RPBE": 0.59}, "log₁₀ D₀ at 400 °C, with D₀ in m²/s": {"r²SCAN": -6.9, "r²SCAN+rVV10": -6.9, "PBEsol": -6.0, "RPBE": -6.9}}, "diffusivity in the slowest direction": {"direction, in r²SCAN at 400 °C": "along [0 0 1]", "log₁₀ D, with D in m²/s": {"100 °C": {"r²SCAN": -17.6, "r²SCAN+rVV10": -17.2, "PBEsol": -16.8, "RPBE": -16.8}, "400 °C": {"r²SCAN": -12.4, "r²SCAN+rVV10": -12.2, "PBEsol": -12.3, "RPBE": -12.0}, "800 °C": {"r²SCAN": -10.1, "r²SCAN+rVV10": -10.0, "PBEsol": -10.3, "RPBE": -9.8}}, "activation energy at 400 °C, eV": {"r²SCAN": 0.85, "r²SCAN+rVV10": 0.81, "PBEsol": 0.74, "RPBE": 0.79}, "log₁₀ D₀ at 400 °C, with D₀ in m²/s": {"r²SCAN": -6.1, "r²SCAN+rVV10": -6.1, "PBEsol": -6.7, "RPBE": -6.1}}, "log₁₀ of the permeability in the fastest direction, in atoms m⁻¹ s⁻¹": {"under CH₄ and H₂": {"100 °C": {"r²SCAN": -70.0, "r²SCAN+rVV10": -69.1, "PBEsol": -71.6, "RPBE": -67.1}, "400 °C": {"r²SCAN": -26.6, "r²SCAN+rVV10": -26.1, "PBEsol": -27.1, "RPBE": -25.0}, "800 °C": {"r²SCAN": -6.2, "r²SCAN+rVV10": -5.9, "PBEsol": -6.3, "RPBE": -5.2}}}}, "the lowest form, in r²SCAN": {"form": "The guest lies 0.89 Å from the nearest site, which is one of B. Sites with no atom of their own within 0.7 Å: B (0.9 Å from the guest), B (0.9 Å from the guest). An atom of B (1.4 Å from the guest) lies off the sites, or shares one. An atom of B (1.4 Å from the guest) lies off the sites, or shares one.", "guest's nearest atoms' distances, Å": {"B": [1.42, 1.42]}, "guest's Bader charge, e": -2.4, "guest's Bader volume, Å³": 9.4, "quanta of the guest's vibrations, meV": [59, 60, 169], "relaxation volume, Å³": 12.7, "strain energy of the fixed cell, eV": 0.09, "atoms around the guest (x y z from it, Å)": "B 1.23 -0.71 0.00; B -1.23 0.71 0.00; Ta -0.76 -1.32 -1.59; Ta 0.76 1.32 -1.59; Ta -0.76 -1.32 1.59; Ta 0.76 1.32 1.59; B -2.50 -0.39 0.00; B 2.50 0.39 0.00; B -0.91 2.36 0.00; B 0.91 -2.36 0.00; B -0.74 -3.11 0.00; B -2.32 -2.19 0.00; B 2.32 2.19 0.00; B 0.74 3.11 0.00; Ta -2.39 1.38 -1.80; Ta 2.39 -1.38 -1.80; Ta -2.39 1.38 1.80; Ta 2.39 -1.38 1.80; B 0.77 -0.44 -3.29; B -0.77 0.44 -3.29; B 0.77 -0.44 3.29; B -0.77 0.44 3.29"}, "the highest saddle for travel within the (0 0 1) plane, in r²SCAN": {"on a hop in which": "the guest moves 1.07 Å", "form": "The guest lies 0.91 Å from the nearest site, which is one of B.", "guest's nearest atoms' distances, Å": {"B": [1.44, 1.49]}, "guest's Bader charge, e": -2.14, "guest's Bader volume, Å³": 9.7, "quanta of the guest's vibrations across the path, meV": [73, 130], "relaxation volume, Å³": 13.9, "strain energy of the fixed cell, eV": 0.11, "atoms around the guest (x y z from it, Å)": "B 0.94 -0.54 0.95; B -1.20 0.69 0.55; Ta -1.08 -1.23 -1.25; Ta 0.52 1.55 -1.25; B 2.27 0.52 0.75; B 0.69 -2.22 0.75; Ta 2.08 -1.20 -1.01; B -2.59 -0.31 0.59; B -1.03 2.40 0.59; B 0.56 -0.32 -2.77; Ta -0.91 -1.28 2.38; Ta 0.65 1.43 2.38; B -1.01 0.58 -2.75; B -0.93 -2.96 0.61; B 2.10 2.28 0.61; Ta -2.60 1.50 -1.13; B -2.48 -2.08 0.61; B 0.56 3.19 0.61; B 2.11 0.57 -2.69; B 0.56 -2.11 -2.69"}, "the highest saddle for travel in all three dimensions, in r²SCAN": {"on a hop in which": "the guest moves 0.81 Å", "form": "The guest lies 1.43 Å from the nearest site, which is one of B.", "guest's nearest atoms' distances, Å": {"B": [1.55, 1.65, 1.93]}, "guest's Bader charge, e": -2.02, "guest's Bader volume, Å³": 8.9, "quanta of the guest's vibrations across the path, meV": [103, 104], "relaxation volume, Å³": 10.8, "strain energy of the fixed cell, eV": 0.07, "atoms around the guest (x y z from it, Å)": "B 0.33 -0.19 -1.50; B 0.16 -0.09 1.64; B -1.25 0.72 -1.29; Ta -1.60 -1.21 0.34; Ta 0.24 1.99 0.34; Ta 1.86 -1.07 0.18; B 1.86 0.79 -1.51; B 0.24 -2.01 -1.51; B -1.40 0.81 1.97; B 1.78 0.80 1.92; B 0.19 -1.94 1.92; B -2.84 -0.13 -1.40; B -1.31 2.53 -1.40; Ta -2.88 1.66 0.26; B -1.33 -2.82 -1.42; B 1.78 2.56 -1.42; Ta -1.30 -1.02 -3.07; Ta 0.23 1.64 -3.07"}, "path": {"about": "These hops can be repeated without end, with any steps between forms that differ by under 0.35 Å, which are taken to have no barrier and aren't listed. Energies here are r²SCAN's with the quicker settings, which can be 0.1 eV or more off, over form A, which is the lowest. A form with no energy wasn't fully relaxed in DFT, and its shape may be a learned potential's.", "forms": {"A": {"energy, eV": 0.0, "form": "The guest lies 0.89 Å from the nearest site, which is one of B. Sites with no atom of their own within 0.7 Å: B (0.9 Å from the guest), B (0.9 Å from the guest). An atom of B (1.4 Å from the guest) lies off the sites, or shares one. An atom of B (1.4 Å from the guest) lies off the sites, or shares one.", "guest's nearest atoms' distances, Å": {"B": [1.42, 1.42]}}, "B": {"energy, eV": 0.14, "form": "The guest lies 1.03 Å from the nearest site, which is one of B.", "guest's nearest atoms' distances, Å": {"B": [1.5, 1.55]}}}, "hops": [{"from": "A", "to": "B", "in which": "the guest moves 1.07 Å", "top, eV": 0.61}, {"from": "B", "to": "B", "in which": "the guest moves 0.69 Å", "top, eV": 0.37}, {"from": "B", "to": "A", "in which": "the guest moves 1.07 Å", "top, eV": 0.61}]}, "notes_on_the_results": {"doubts": ["In r²SCAN, vacancies of all its elements, in the crystal's own proportions, cost only -1.06 eV each. So the real crystal is probably full of them, and the ideal one may describe it poorly."]}, "run_times": ["a perfect crystal, relaxed in r²SCAN in VASP, 5 runs (1 to 12 atoms): 60 to 417 s each on 32 vCPUs (AMD EPYC, Intel Xeon).", "a perfect crystal, relaxed in PBEsol in VASP, 4 runs (1 to 12 atoms): 49 to 209 s each on 32 vCPUs (AMD EPYC, Intel Xeon).", "a perfect crystal, relaxed in RPBE in VASP, 4 runs (1 to 12 atoms): 35 to 324 s each on 32 vCPUs (AMD EPYC, Intel Xeon).", "a perfect crystal, relaxed in r²SCAN+rVV10 in VASP, 4 runs (1 to 12 atoms): 68 to 400 s each on 32 vCPUs (AMD EPYC, Intel Xeon).", "a reference gas, relaxed in r²SCAN in VASP, with its vibrations, 2 runs (2 to 5 atoms): 197 to 443 s each on 16 vCPUs (AMD EPYC).", "a reference gas, relaxed in PBEsol in VASP, with its vibrations, 2 runs (2 to 5 atoms): 195 to 223 s each on 16 vCPUs (AMD EPYC).", "a reference gas, relaxed in RPBE in VASP, with its vibrations, 2 runs (2 to 5 atoms): 90 to 269 s each on 16 vCPUs (AMD EPYC, Intel Xeon).", "a reference gas, relaxed in r²SCAN+rVV10 in VASP, with its vibrations, 2 runs (2 to 5 atoms): 550 to 2,214 s each on 16 vCPUs (AMD EPYC).", "single points in r²SCAN and r²SCAN+rVV10 in VASP, with Bader charges by critic2, and r²SCAN's levels on the fine mesh, 6 runs (192 to 193 atoms): 3,550 to 11,159 s each on 32 vCPUs (AMD EPYC, Intel Xeon).", "a PBEsol single point in VASP, on the coarse mesh, 6 runs (192 to 193 atoms): 829 to 1,505 s each on 16 vCPUs (AMD EPYC, Intel Xeon).", "a RPBE single point in VASP, on the coarse mesh, 6 runs (192 to 193 atoms): 1,095 to 4,228 s each on 16 vCPUs (AMD EPYC, Intel Xeon).", "a search for forms and paths with the learned potential PET-OMat-S 1.0, which only proposes structures (193 atoms): 1,704 s on 8 vCPUs (AMD EPYC).", "a search for forms and paths with the learned potential PET-MAD-S 1.6, which only proposes structures (193 atoms): 5,067 s on 8 vCPUs (Intel Xeon).", "the choice of the next runs, with any further paths from the learned potential PET-OMat-S 1.0, 4 runs: 2 to 4 s each on 4 vCPUs (AMD EPYC).", "a r²SCAN single point in VASP, to screen a proposed structure, 15 runs (193 atoms): 668 to 1,304 s each on 16 vCPUs (AMD EPYC, Intel Xeon).", "a r²SCAN relaxation in VASP, with the guest's force constants, 2 runs (193 atoms): 4,006 to 4,008 s each on 32 vCPUs (AMD EPYC).", "a r²SCAN search for a saddle in VASP, with the guest's force constants and a descent to its ends, 3 runs (193 atoms): 8,590 to 11,793 s each on 32 vCPUs (AMD EPYC).", "PBEsol single points in VASP, with and without spin, 2 runs (193 atoms): 2,348 to 6,411 s each on 16 vCPUs (AMD EPYC, Intel Xeon)."]}